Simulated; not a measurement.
{"material": "amorphous Ti₄₁W₂₄Nb₁₉Zn₁₆ oxide", "family": "optical oxide films and glasses", "design": {"base": "Ti", "second": "Zn", "second_percent": 16, "third": "Nb", "third_percent": 19, "fourth": "W", "fourth_percent": 24}, "nominal_atomic_percent": {"Nb": 5.98, "O": 68.5, "Ti": 12.91, "W": 7.56, "Zn": 5.04}, "method": "One cell of this glass, which learned potentials quenched from the melt and DFT then relaxed. One cell's values scatter about the glass's. Springs kept the hot anions from pairing. So fast a quench leaves more disorder than a real glass has, and the composition may really crystallise or unmix. VASP then calculated the cells in r²SCAN+rVV10 at one k-point, without spin. A cell counts as relaxed if no force is over 0.15 eV/Å. A learned potential proposes how the ions follow a strain or a field, and directions in which it slides are pinned. That can leave one cell's modulus a fifth too high. The moduli are Voigt's averages, an upper bound. Neighbours are counted within 1.32 times the cation's usual distance to its three nearest anions, and their means are over the cations. The mean bond length averages each kind of bond's median. The formation energy is from the elements' crystals and molecules, whose runs had their own cutoff and k-meshes, with no correction. The electrons' responses are plain r²SCAN's. The spectrum is of independent electrons on a finer mesh, with the empty bands raised by HSE06's shift. Tauc's line is fitted where α is 30,000 to 200,000 per cm, and no gap is given where it ends well below the cells' lowest transitions. The index is at 633 nm, from ε∞ in a finite field, with that spectrum's dispersion.", "check_against_measurements": {"summary": "Against measurements on dense films and bulk glasses of oxides and oxynitrides, this method's mean error, and its root-mean-square error in a change, were: density 1% low and 5% (45 cases); Young's modulus 18% low and 21% (29 cases); index 1% high and 3% (34 cases); dielectric constant κ 3% low and 37% (76 cases); Tauc gap 13% low and 23% (31 cases, and 1 with no value). Over amorphous materials of all sorts, they were 1% high and 2% for 50 bond lengths, and 1% high and 13% for 53 coordination numbers. No formation energy or thermal conductivity was compared.", "properties": {"density": {"bar": "met", "least_change_taken_as_resolved": "12%"}, "Young's modulus": {"bar": "missed, with an error in a change of 21% (23% among films), against a bar of 11% and 64% for predicting no change", "least_change_taken_as_resolved": "26%"}, "refractive index": {"bar": "missed, with an error in a change of 4.1% among films, against a bar of 3.5% and 19% for predicting no change", "least_change_taken_as_resolved": "7%"}, "dielectric constant κ": {"bar": "missed, with an error in a change of 37% (45% among films), against a bar of 15% and 90% for predicting no change", "least_change_taken_as_resolved": "57%"}, "Tauc gap": {"bar": "missed, with an error in a change of 23%, against a bar of 9% and 39% for predicting no change", "least_change_taken_as_resolved": "26%"}, "mean bond length": {"bar": "missed, with an error in a change of 2.7% among films, against a bar of 2% and 22% for predicting no change", "least_change_taken_as_resolved": "4%"}, "mean coordination number": {"bar": "missed, with an error in a change of 13% (15% among films), against a bar of 10% and 69% for predicting no change", "least_change_taken_as_resolved": "17%"}}}, "atoms_in_the_cell": {"Nb": 6, "O": 67, "Ti": 13, "W": 7, "Zn": 5}, "density_g_per_cm3": 5.036, "youngs_modulus_gpa": 94.976, "mean_coordination": 5.355, "mean_bond_length_angstrom": 1.924, "formation_energy_ev_per_atom": -2.717, "static_dielectric_constant": 19.796, "refractive_index": 2.207, "tauc_gap_ev": 3.945, "bulk_modulus_gpa": 80.438, "shear_modulus_gpa": 36.439, "electronic_dielectric_constant": 4.597, "hse06_gap_between_levels_at_gamma_ev": 3.804, "failures": [], "structure_from_the_learned_potential": {"cubic_cell_side_angstrom": 10.886, "positions_angstrom": {"Nb": [[4.987, 10.067, 3.534], [6.113, 0.03, 6.45], [2.051, 9.146, 1.364], [2.343, 6.073, 9.715], [2.069, 1.647, 8.863], [5.675, 2.263, 8.736]], "O": [[2.684, 7.208, 0.758], [1.558, 2.943, 7.019], [3.959, 3.636, 6.047], [3.463, 9.471, 4.246], [4.014, 9.4, 1.547], [0.039, 0.323, 4.968], [8.711, 7.499, 9.275], [5.877, 8.379, 2.845], [2.997, 4.325, 3.588], [7.661, 1.571, 1.424], [1.948, 9.755, 10.629], [9.713, 2.421, 7.163], [9.102, 8.316, 3.468], [7.822, 4.545, 5.906], [5.429, 5.708, 5.955], [1.862, 8.825, 6.439], [5.266, 0.636, 2.207], [2.332, 1.885, 4.572], [0.799, 2.682, 2.445], [3.076, 7.119, 3.45], [6.07, 3.375, 10.282], [6.515, 3.857, 1.874], [10.129, 0.399, 2.392], [0.397, 6.839, 10.142], [0.462, 2.416, 9.291], [0.821, 5.731, 2.603], [6.091, 9.129, 5.2], [5.813, 3.553, 4.269], [5.811, 7.138, 10.648], [10.049, 10.359, 7.362], [6.833, 8.985, 7.641], [9.745, 7.758, 6.421], [0.83, 7.993, 4.413], [7.22, 9.497, 10.436], [7.597, 5.379, 10.804], [6.149, 6.776, 8.278], [4.394, 10.256, 7.064], [6.514, 0.634, 8.321], [4.606, 9.338, 9.441], [2.581, 1.425, 10.635], [2.173, 4.686, 0.557], [2.044, 10.794, 8.231], [9.432, 6.368, 1.21], [2.723, 7.599, 8.731], [7.317, 6.32, 2.855], [9.813, 5.811, 4.16], [4.068, 7.793, 6.324], [1.833, 10.788, 2.471], [9.779, 4.685, 9.489], [4.543, 5.647, 1.947], [7.953, 0.07, 6.001], [0.38, 8.359, 1.748], [8.679, 1.862, 4.223], [0.503, 3.82, 4.824], [7.512, 10.259, 3.32], [6.058, 4.188, 8.028], [5.356, 0.606, 4.813], [1.493, 4.921, 8.658], [5.272, 1.088, 10.453], [7.458, 7.106, 5.441], [3.861, 2.293, 8.406], [4.134, 5.314, 9.719], [4.16, 2.858, 1.652], [10.215, 5.129, 6.961], [6.113, 2.226, 6.65], [2.229, 5.862, 5.666], [9.16, 3.98, 2.305]], "Ti": [[5.882, 5.257, 9.606], [4.687, 4.082, 2.862], [3.051, 9.26, 7.774], [5.766, 1.942, 1.066], [7.355, 8.228, 3.925], [10.759, 3.714, 7.955], [5.915, 7.445, 6.501], [0.878, 1.011, 3.42], [2.607, 5.777, 1.94], [10.825, 4.258, 3.218], [9.211, 6.113, 5.846], [10.572, 7.364, 3.096], [9.586, 0.835, 6.264]], "W": [[2.341, 3.463, 5.393], [2.597, 7.495, 5.134], [9.614, 6.288, 10.246], [6.204, 8.529, 9.459], [8.463, 0.81, 2.839], [7.835, 5.074, 1.735], [6.141, 4.024, 5.996]], "Zn": [[2.231, 2.788, 1.06], [8.866, 8.869, 7.757], [4.891, 7.541, 1.413], [0.068, 9.269, 5.88], [3.922, 10.678, 10.862]]}}, "structure_relaxed_by_dft": {"cubic_cell_side_angstrom": 10.842, "positions_angstrom": {"Nb": [[4.958, 10.039, 3.507], [6.108, 0.061, 6.414], [2.025, 9.119, 1.351], [2.331, 6.048, 9.67], [2.057, 1.643, 8.801], [5.67, 2.251, 8.697]], "O": [[2.703, 7.175, 0.736], [1.547, 2.915, 7.021], [3.953, 3.609, 6.039], [3.437, 9.421, 4.233], [3.996, 9.376, 1.527], [0.034, 0.31, 4.96], [8.647, 7.507, 9.266], [5.817, 8.32, 2.857], [2.956, 4.292, 3.59], [7.661, 1.571, 1.365], [1.902, 9.696, 10.566], [9.643, 2.428, 7.155], [9.077, 8.304, 3.49], [7.808, 4.535, 5.866], [5.4, 5.706, 5.913], [1.835, 8.785, 6.406], [5.266, 0.637, 2.161], [2.335, 1.854, 4.579], [0.798, 2.651, 2.436], [3.074, 7.067, 3.425], [6.04, 3.391, 10.251], [6.48, 3.82, 1.88], [10.099, 0.357, 2.382], [0.391, 6.816, 10.113], [0.457, 2.417, 9.291], [0.819, 5.677, 2.596], [6.065, 9.102, 5.182], [5.793, 3.542, 4.251], [5.787, 7.101, 10.615], [10.03, 10.361, 7.397], [6.825, 8.961, 7.632], [9.718, 7.756, 6.401], [0.824, 7.95, 4.366], [7.159, 9.482, 10.474], [7.582, 5.376, 10.776], [6.136, 6.756, 8.248], [4.413, 10.242, 7.039], [6.574, 0.647, 8.282], [4.587, 9.31, 9.396], [2.577, 1.383, 10.574], [2.146, 4.662, 0.541], [2.057, 10.75, 8.169], [9.391, 6.357, 1.255], [2.717, 7.569, 8.689], [7.289, 6.285, 2.883], [9.776, 5.767, 4.145], [4.041, 7.786, 6.314], [1.845, 10.768, 2.443], [9.714, 4.678, 9.466], [4.519, 5.587, 1.923], [7.955, 0.033, 5.941], [0.38, 8.288, 1.71], [8.632, 1.881, 4.166], [0.48, 3.755, 4.83], [7.44, 10.211, 3.288], [6.059, 4.174, 7.99], [5.317, 0.623, 4.772], [1.457, 4.907, 8.611], [5.29, 1.09, 10.374], [7.439, 7.1, 5.445], [3.859, 2.274, 8.366], [4.11, 5.278, 9.652], [4.126, 2.83, 1.631], [10.172, 5.121, 6.938], [6.085, 2.204, 6.609], [2.219, 5.831, 5.651], [9.14, 3.935, 2.271]], "Ti": [[5.862, 5.249, 9.578], [4.646, 4.034, 2.859], [3.065, 9.218, 7.725], [5.776, 1.957, 1.037], [7.316, 8.215, 3.911], [10.707, 3.703, 7.96], [5.901, 7.436, 6.477], [0.882, 1.009, 3.417], [2.592, 5.752, 1.925], [10.768, 4.222, 3.224], [9.179, 6.104, 5.834], [10.498, 7.311, 3.055], [9.554, 0.837, 6.271]], "W": [[2.326, 3.45, 5.384], [2.583, 7.476, 5.106], [9.557, 6.284, 10.23], [6.199, 8.508, 9.44], [8.428, 0.796, 2.801], [7.802, 5.042, 1.751], [6.119, 4.022, 5.98]], "Zn": [[2.195, 2.755, 1.022], [8.859, 8.86, 7.759], [4.849, 7.508, 1.411], [0.052, 9.257, 5.824], [3.927, 10.65, 10.812]]}}, "run_times": ["melt and quench on the learned potential PET-MAD-S 1.6 (with VASP's single points, to correct its pressure), 6 runs (98 to 102 atoms): 6,781 to 11,551 s each on 4 vCPUs (AMD EPYC).", "r²SCAN+rVV10 relaxation in VASP, 6 runs (98 to 102 atoms): 754 to 3,618 s each on 16 vCPUs (AMD EPYC, Intel Xeon).", "r²SCAN response to a field in VASP, 4 runs (98 to 102 atoms): 2,570 to 4,045 s each on 16 vCPUs (AMD EPYC, Intel Xeon).", "r²SCAN+rVV10 force constants in VASP, 4 runs (98 to 102 atoms): 1,115 to 1,502 s each on 16 vCPUs (AMD EPYC, Intel Xeon).", "r²SCAN+rVV10 elastic constants in VASP, 6 runs (98 to 102 atoms): 1,902 to 3,545 s each on 16 vCPUs (AMD EPYC, Intel Xeon).", "HSE06 levels in VASP, 4 runs (98 to 102 atoms): 341 to 551 s each on 16 vCPUs (AMD EPYC, Intel Xeon).", "r²SCAN optical spectrum in VASP, 4 runs (98 to 102 atoms): 688 to 2,369 s each on 16 vCPUs (AMD EPYC, Intel Xeon).", "r²SCAN response to a field in VASP (again, by damped steps, as the Born charges had missed their sum rule) (98 atoms): 3,026 s on 16 vCPUs (Intel Xeon)."]}